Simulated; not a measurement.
{"material": "Pm-3m LuMg(100) on P6₃/mmc Nb₂GaC(0001)", "family": "joints between two conductors", "design": {"substrate": "Nb2GaC", "film": "LuMg", "fit": 1}, "method": "One abrupt interface between two stoichiometric slabs in vacuum, at 0 K, with the film strained to the substrate. Indices are on the axes of each space group's standard setting. Each crystal was relaxed beforehand in r²SCAN+rVV10 in VASP. The learned potential PET-MAD ranked its faces and endings, and with D3 chose the arrangement, and but for magnetic metals and some other magnets set the film's thinning and inner displacements and each slab's far face, which DFT holds as they are. r²SCAN+rVV10 in our DFT code (PAW, 480 eV, dipole correction) relaxed up to 6 Å on each side of the interface, and the same atoms of each slab alone, for up to three pairs of endings. The values are those of the pair with the highest work of separation less the cost of its two cuts, which is the potential's less what the bare slabs gain in DFT.", "check_against_measurements": {"summary": "The works were compared with published values for 30 pairs. The 6 pairs of solid elements, whose values rest on estimated surface energies, were 0.27 J/m² off (root mean square), but the 24 of a metal on a carbide, nitride or boride, mostly measured as liquid drops and then raised by 28% (the median by which the solid metals' calculated surface energies exceed their liquids' measured surface tensions), were 1.3 J/m² too high on average, and their differences hardly beat predicting none (1.15 against 1.26 J/m²). The work functions of 41 faces, nearly all of elements, were 0.31 eV off, and 0.11 eV too low on average. Works between other compounds, and the distance, are unchecked. About a fifth of the library was added after this comparison: most of its magnets, ordered alloys and semimetals, every crystal of over 24 atoms, and those with Pr, Nd or a noble gas.", "properties": {"work of separation": {"bar": "missed, with an error in a change of 1.18 J/m², against a bar of 0.45 and 1.44 for predicting no change", "least_change_taken_as_resolved": "1.45 J/m²"}, "contact potential": {"bar": "missed, with an error in a change of 0.41 eV, against a bar of 0.30 and 0.82 for predicting no change", "least_change_taken_as_resolved": "0.45 eV"}}}, "known_limit": "Where our DFT code holds a lanthanide's 4f shell in the core, it uses pslibrary's PAW files with an added f projector. That projector was set by agreement with VASP, so a repeat in VASP isn't wholly independent.", "warnings": ["The 4f electrons of Lu are held in the core, as for a trivalent atom, by pslibrary's PAW files with an added f projector that was set by agreement with VASP.", "Nothing tests how far the two crystals would react in time, or whether this interface could be grown. Other faces, endings or oxygen contents can give very different values."], "substrate": {"formula": "Nb2GaC", "space_group": "P6_3/mmc", "lattice_lengths_A": [3.126, 3.126, 13.54], "face": "(0001)", "cells_in_the_ending": 1, "outer_planes_before_relaxing": "Ga, Nb at 2.2 Å", "on_the_relaxed_bare_face": "each element's outermost atom lies at a depth of 0.0 Å for Ga, 2.2 Å for Nb and 3.4 Å for C", "bare_work_function_eV": 4.36}, "film": {"formula": "LuMg", "space_group": "Pm-3m", "lattice_lengths_A": [3.71, 3.71, 3.71], "face": "(100)", "cells_in_the_ending": 1, "outer_planes_before_relaxing": "Lu, Mg at 1.9 Å", "on_the_relaxed_bare_face": "each element's outermost atom lies at a depth of 0.0 Å for Lu and 1.8 Å for Mg", "note": "The lattice lengths are the unstrained crystal's, and the bare levels the strained film's.", "bare_work_function_eV": 3.22}, "fit": "3 cells of LuMg(100) on 5 of Nb₂GaC(0001), with [011] along [1-100], in 42.3 Å² and 64 atoms; the film is strained by +3.2% and −0.7% in the plane and −0.9% along its normal", "values": {"work_of_separation_J_per_m2": 3.21, "shortest_distance_across_A": 2.82, "contact_potential_eV": -1.13}, "standard_errors": {}, "definitions": {"work_of_separation_J_per_m2": "The energy to part the interface into two relaxed slabs, with the film still strained.", "shortest_distance_across_A": "The shortest distance between an atom of the substrate and one of the film.", "contact_potential_eV": "The film's work function less the substrate's, on the bare faces that join."}, "search": ["the learned potential PET-MAD, with D3's dispersion, relaxed 32 placings of 4 pairs of endings, and has a work of separation of 3.07 J/m² for this one", "Nb₂GaC ends, before relaxing and in one cell of its face, in Ga, Nb at 2.2 Å", "LuMg ends, before relaxing and in one cell of its face, in Lu, Mg at 1.9 Å"], "other_endings": ["in the same DFT with Nb₂GaC ending in Nb, C at 1.2 Å, Nb at 2.5 Å, which ranks 0.22 J/m² behind: contact potential −1.54 eV and work of separation 3.05 J/m², with a bare work function of 4.76 eV for Nb₂GaC and Lu–Nb nearest across (its joined cell's furthest atom, of Lu, moved 0.14 Å)", "in the same DFT with Nb₂GaC ending in Nb, C at 1.2 Å, Nb at 2.5 Å and LuMg ending in Mg, Lu at 1.9 Å, which ranks 0.64 J/m² behind: contact potential −1.17 eV and work of separation 2.63 J/m², with a bare work function of 4.76 eV for Nb₂GaC, a bare work function of 3.59 eV for LuMg and Mg–Nb nearest across (its joined cell's furthest atom, of Mg, moved 0.48 Å)"], "bonding": "shortest distance across 2.82 Å (Lu–Ga, the film's atom first); contacts within 1.17 times their covalent radii and 0.7 Å of both atoms' shortest: Lu–Ga 26.0 per nm² at 2.82–3.22 Å", "structure": {"cell_A": [[0.0, 5.415, 0.0], [-7.815, -2.707, 0.0], [0.0, 0.0, 40.32]], "symbols": "Nb C Nb Ga Nb C Nb Ga Nb C Nb Ga Nb C Nb Ga Nb C Nb Ga Nb C Nb Ga Nb C Nb Ga Nb C Nb Ga Nb C Nb Ga Nb C Nb Ga Mg Lu Mg Lu Mg Lu Mg Lu Mg Lu Mg Lu Mg Lu Mg Lu Mg Lu Mg Lu Mg Lu Mg Lu", "substrate_atoms": 40, "positions_from_the_learned_potential_A": [[-6.25, 1.8, 7.09], [-6.25, -0.0, 8.26], [-4.69, 0.9, 9.47], [-6.25, 1.8, 11.63], [-4.65, 0.89, 13.81], [-6.23, -0.03, 14.93], [-6.24, 1.76, 16.08], [-4.73, 1.22, 18.43], [-3.12, 1.8, 7.09], [-3.12, -0.0, 8.26], [-1.56, 0.9, 9.47], [-3.13, 1.8, 11.63], [-1.6, 0.89, 13.81], [-3.13, -0.01, 15.14], [-3.13, 1.85, 16.26], [-1.51, 1.24, 18.43], [-4.69, -0.9, 7.09], [-4.69, 2.71, 8.26], [-3.12, 3.61, 9.47], [-4.69, -0.9, 11.63], [-3.13, 3.64, 13.84], [-4.67, 2.75, 15.03], [-4.75, -0.89, 16.37], [-3.13, 3.82, 18.57], [-7.81, -0.9, 7.09], [-7.81, 2.71, 8.26], [-6.25, -1.8, 9.47], [-0.0, 1.8, 11.63], [-6.22, -1.81, 13.75], [-0.02, 5.38, 14.93], [-0.01, 1.76, 16.08], [-6.88, -2.31, 18.27], [-1.56, 4.51, 7.09], [-1.56, 2.71, 8.26], [-7.81, 0.9, 9.47], [-1.56, 4.51, 11.63], [-0.03, 3.61, 13.76], [-1.58, 2.75, 15.03], [-1.51, 4.53, 16.37], [-7.18, 0.4, 18.27], [-0.52, 1.73, 33.23], [-0.52, 4.44, 31.36], [-0.52, 1.73, 29.53], [-0.52, 4.44, 27.73], [-0.52, 1.73, 25.89], [-0.53, 4.44, 24.08], [-0.43, 1.73, 22.29], [-0.73, 4.45, 20.33], [-5.73, 1.73, 33.23], [-5.73, -0.98, 31.36], [-5.73, 1.73, 29.53], [-5.73, -0.98, 27.73], [-5.73, 1.73, 25.89], [-5.72, -0.97, 24.08], [-5.81, 1.74, 22.29], [-5.52, -0.96, 20.33], [-3.13, -0.98, 33.23], [-3.13, 1.73, 31.36], [-3.13, -0.98, 29.53], [-3.13, 1.73, 27.73], [-3.13, -0.98, 25.89], [-3.13, 1.73, 24.14], [-3.12, -1.0, 22.41], [-3.12, 1.71, 20.69]], "relaxed_positions_A": [[-6.25, 1.8, 7.09], [-6.25, -0.0, 8.26], [-4.69, 0.9, 9.47], [-6.25, 1.8, 11.63], [-4.67, 0.87, 13.8], [-6.24, -0.04, 14.98], [-6.25, 1.77, 16.15], [-4.8, 1.16, 18.39], [-3.12, 1.8, 7.09], [-3.12, -0.0, 8.26], [-1.56, 0.9, 9.47], [-3.13, 1.8, 11.63], [-1.58, 0.88, 13.8], [-3.13, -0.02, 15.08], [-3.13, 1.78, 16.26], [-1.45, 1.17, 18.39], [-4.69, -0.9, 7.09], [-4.69, 2.71, 8.26], [-3.12, 3.61, 9.47], [-4.69, -0.9, 11.63], [-3.12, 3.59, 13.82], [-4.68, 2.71, 15.03], [-4.73, -0.92, 16.3], [-3.13, 4.39, 18.63], [-7.81, -0.9, 7.09], [-7.81, 2.71, 8.26], [-6.25, -1.8, 9.47], [0.0, 1.8, 11.63], [-6.24, -1.83, 13.77], [-0.02, 5.38, 14.98], [-0.0, 1.77, 16.15], [-6.58, -2.16, 18.39], [-1.56, 4.51, 7.09], [-1.56, 2.71, 8.26], [-7.81, 0.9, 9.47], [-1.56, 4.51, 11.63], [-0.01, 3.59, 13.77], [-1.58, 2.7, 15.04], [-1.53, 4.49, 16.3], [-7.48, 0.54, 18.39], [-0.53, 2.08, 33.35], [-0.53, 4.79, 31.48], [-0.53, 2.08, 29.65], [-0.53, 4.79, 27.86], [-0.53, 2.08, 26.02], [-0.53, 4.8, 24.2], [-0.53, 2.12, 22.44], [-0.57, 4.86, 20.52], [-5.74, 2.08, 33.35], [-5.74, -0.63, 31.48], [-5.74, 2.08, 29.65], [-5.74, -0.63, 27.86], [-5.74, 2.08, 26.02], [-5.74, -0.61, 24.2], [-5.73, 2.13, 22.45], [-5.69, -0.55, 20.53], [-3.13, -0.63, 33.35], [-3.13, 2.08, 31.48], [-3.13, -0.63, 29.65], [-3.13, 2.08, 27.86], [-3.13, -0.63, 26.02], [-3.13, 2.05, 24.2], [-3.13, -0.67, 22.46], [-3.13, 2.08, 20.53]], "largest_force_eV_per_A": 0.05}, "run_times": ["structure search with the learned potential PET-MAD and D3 (64 atoms): 124 s on 16 vCPUs (AMD EPYC).", "r²SCAN+rVV10 relaxation of a slab in our DFT code, 5 runs (24 to 64 atoms): 30 to 968 s each on 16 vCPUs (AMD EPYC, Intel Xeon).", "r²SCAN+rVV10 single point of a slab in our DFT code, 5 runs (24 to 64 atoms): 42 to 520 s each on 16 vCPUs (Intel Xeon).", "r²SCAN+rVV10 relaxation of a slab in our DFT code, 2 runs (40 atoms): 77 to 98 s each on 16 vCPUs (Intel Xeon).", "r²SCAN+rVV10 single point of a slab in our DFT code, 2 runs (40 atoms): 32 to 33 s each on 16 vCPUs (Intel Xeon)."]}